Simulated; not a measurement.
{"formula": "Zr2TiAl3", "space_group": "P6_3/mmc", "property": "magnetocrystalline anisotropy and orbital moments", "method": {"name": "r²SCAN with spin–orbit coupling, in the projected form, by second variation, summed by tetrahedra", "program": "dft", "known_error": "On 20 ferromagnetic metals in our tests, given their measured structures and orders, it had the measured easy direction for 16 and the anisotropy constant within a factor of two for 10, but another order can reverse its sign. r²SCAN has no unique form for spins that can tilt. On 60 random magnets with small cells, in the DFT code but with smearing, older PAW data and coarser k-meshes, the spin–orbit part in its multicollinear form, which we trust less, differed from the projected form's by a median of 21%, and had the other sign for 6. In the projected form, second variation came within 10% of self-consistent runs for 56 of the 58 of those that had both."}, "notes": ["The anisotropy is for 0 K, and includes the dipolar energy. We haven't tested the orbital moments against measurements.", "The remaining notes are on the crystal's structure and ground state.", "r²SCAN can give a metal moments that are too large, or that the real one lacks, and can choose the wrong order."], "structure": {"cell": {"a": 5.413, "c": 8.715}, "sites": [["Zr", "4f", "1/3", "2/3", 0.0534], ["Ti", "2a", 0, 0, 0], ["Al", "6h", 0.8287, 0.6574, 0.25]], "relaxed_in": "r²SCAN", "starting_structure": "a calculated one from the Alexandria database"}, "values": {"anisotropy_constant_MJ_per_m3": 0.049, "anisotropy_energy_meV_per_magnetic_atom": 0.034, "easy_axis": "c", "direction_is_clear_of_the_k_point_error": true, "spin_magnetisation_T": 0.09, "orbital_moments_μB": {"spins along c": {"Ti": -0.018}, "spins along a": {"Ti": -0.02}}}, "ground_state": {"method": "r²SCAN", "program": "dft", "energy_above_hull_meV_per_atom": 33, "magnetic_order": "ferromagnetic"}, "notes_on_the_results": {"notes": ["Spin–orbit coupling is added to the collinear state by second variation. In r²SCAN the spin moments within atomic spheres are Ti 0.59 μB.", "The easy axis is c. Spins at right angles to it, along a, cost 0.0339 meV per magnetic atom more, so K = 0.049 MJ/m³, to within about 0.012 from the k-points and how they are summed.", "In meV per magnetic atom, the energy along a less that along c is made of +0.043 from spin–orbit coupling in second variation with smearing, −0.010 from removing the smearing and +0.001 from the dipolar fields between the atoms (without a sample's shape). Half the change in each element's spin–orbit energy is Zr +0.049, Ti −0.005, Al −0.001. That splits what two elements cause together equally between them, and would add up to the first part if second order were exact.", "Orbital moments are means over a site's atoms, projected on orthogonalised (Löwdin) atomic orbitals, in second variation, and positive where parallel to the atom's spin.", "The anisotropy field 2|K|/M would be 1.33 T and the hardness 2.68, but no field, magnetic hardness or energy product is given as a value where μ₀M is under 0.2 T.", "The dipolar part is summed over the spin density of the run without spin–orbit coupling. It leaves out each atom's field on itself, taking an atom to be all the points that lie nearest to it. With touching spheres as the atoms, it would be +0.0005 meV per magnetic atom, in place of +0.0010.", "In its projected form, r²SCAN sees the spin density only along the direction that is being tested, so a tilt of the spins away from that direction has no exchange field.", "The finest k-mesh has 1,960 points. The directions' energies are summed on it by tetrahedra, which have no smearing but converge more slowly with the k-mesh. The density, the spin and orbital moments and the elements' shares have a Gaussian smearing of 0.1 eV. The PAW data and the cutoff, of 396 eV, are the defaults of the DFT code."]}, "run_times": {"this_property": ["r²SCAN single point (12 atoms, 245 k-points, spin-polarised): 51 s on 4 vCPUs (Intel Xeon).", "NumPy and SciPy, dipolar sum over the spin density: 50 s on 4 vCPUs (Intel Xeon).", "r²SCAN single point with force-theorem magnetic anisotropy, continued from the converged state (12 atoms, 245 k-points, 1,960-point k-mesh for the non-self-consistent bands, spin-polarised): 5.0 min on 4 vCPUs (Intel Xeon).", "Together these used 27 vCPU-minutes."]}}